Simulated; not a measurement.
{"formula": "MnFePt14", "space_group": "Amm2", "property": "orbital make-up of the electronic states", "method": {"name": "r²SCAN, with Löwdin's projections of the states", "program": "our DFT code", "known_error": "In our tests on 61 crystals, our DFT code and VASP agreed within 0.05 eV on a centre and 1 point on a share nine times in ten, but another choice of orbitals often changes a share by 10 to 60% of itself, and typically moves a centre by 0.1 eV, or by 0.3 for an early metal's d and 0.7 for a metal's p."}, "notes": ["Our DFT code projects the states on free atoms' orbitals, made orthogonal by Löwdin's method, and our own script averages over energy, so counts and shares are approximate.", "A shell's centre is the mean energy of the middle 80% of its filled states, over all its element's atoms, and its marks are the means around their 10% and 90% points. Its count includes its share of the bonds, so a formally empty shell has one too.", "Energies are from the Fermi level, and states are counted down to −12 eV. A shell may have gaps between its marks, so its centre is a mean and needn't be a level. Weight in a distant band can pull a mark far out, and the centre too.", "Densities of states are of both spins, and are converged to about 5%, except beside narrow peaks and in dips. Those at the Fermi level are averaged over about 0.1 eV, so beside a steep edge they take in its tail.", "The rest of the states lies in shells that aren't named, such as most elements' outer s, or in no orbital, as between the atoms. Most metals' empty p shells aren't projected on, so their neighbours' counts and shares take in part of that weight.", "These states are calculated without spin–orbit coupling, which would split Pt 5d.", "The remaining notes are on the crystal's structure and ground state.", "r²SCAN puts the magnetic metals Cr, Fe and Co too low in energy beside many of their compounds, so one that has been made can seem unstable, most of all where that element is among its competing phases.", "r²SCAN can give a metal moments that are too large, or that the real one lacks, and can choose the wrong order."], "structure": {"cell": {"a": 9.179, "b": 5.532, "c": 9.523}, "sites": [["Mn", "2a", 0, 0, 0], ["Fe", "2a", 0, 0, 0.4985], ["Pt", "2b", 0.5, 0, 0.1561], ["Pt", "2b", 0.5, 0, 0.6568], ["Pt", "4c", 0.2443, 0, 0.3309], ["Pt", "4c", 0.2464, 0, 0.8306], ["Pt", "4d", 0, 0.2503, 0.2527], ["Pt", "4e", 0.5, 0.2497, 0.4067], ["Pt", "8f", 0.2382, 0.2489, 0.5784]], "relaxed_in": "r²SCAN", "starting_structure": "a calculated one from the Alexandria database"}, "values": {"filled_shells": {"Mn 3d": {"electrons_per_atom": 5.5, "centre_eV": -3.05, "lower_mark_eV": -5.3, "upper_mark_eV": -1.0}, "Fe 3d": {"electrons_per_atom": 6.4, "centre_eV": -4.12, "lower_mark_eV": -6.0, "upper_mark_eV": -1.3}, "Pt 5d": {"electrons_per_atom": 9.0, "centre_eV": -3.43, "lower_mark_eV": -6.1, "upper_mark_eV": -0.7}}, "states_at_the_fermi_level_per_eV_per_atom": 1.22, "mean_states_per_eV_per_atom_in_ranges_from_the_fermi_level": {"−1.5 to 0 eV": 1.21, "−0.3 to 0 eV": 1.25, "0 to 0.3 eV": 1.0, "0 to 1.5 eV": 0.63}, "shares_at_the_fermi_level_percent": {"Pt 5d": 91, "Fe 3d": 2, "Mn 3d": 1, "the rest": 6}, "states_at_the_fermi_level_per_eV_per_atom_of_its_element": {"Mn 3d": 0.23, "Fe 3d": 0.41, "Pt 5d": 1.27}}, "ground_state": {"method": "r²SCAN", "program": "our DFT code", "energy_above_hull_meV_per_atom": 79, "magnetic_order": "antiferromagnetic"}, "notes_on_the_results": {"notes": ["Within 1.5 eV of the Fermi level the density of states, per eV and atom and averaged over about 0.1 eV, is highest (1.28) at −0.20 eV. Within 1.5 eV of the Fermi level it is lowest (0.31) at the upper end of that range."]}, "run_times": {"this_property": ["Our DFT code, r²SCAN single point with density of states (32 atoms, 7×7×7 k-mesh, 13×13×13 k-mesh for the density of states, spin-polarised): 57 min on 16 vCPUs (Intel Xeon)."]}}